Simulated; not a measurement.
{"formula": "PbUV2O9", "space_group": "P2_1/c", "property": "relaxed structure and formation energy", "method": {"name": "r²SCAN", "program": "dft", "known_error": "On compounds of Pa to Cm in our tests, with or without rVV10, it missed over 50 measured formation enthalpies by 0.07 to 0.08 eV per atom and 147 volumes by 2.2% on average. Its competing phases and elements may have used any of our builds. Put on one zero, their energies agreed within 0.13 meV per atom in nine of ten, but about one magnetic run in fifty ended in another state."}, "notes": ["The values with spin–orbit coupling rest on a further run, with no atom moved. All the others leave it out. With Pa to Cm we haven't tested the coupling's effect on the formation energy against measurement, and it can differ much between functionals and between programs.", "The hull is built from a list of measured and predicted phases of these elements, in the same method. Most of those were relaxed by a learned potential and then loosely by DFT, which in a few left the potential's cell as it was.", "In our tests the cohesive energies of 22 transition metals missed by 0.4 eV per atom on average, and a compound carries its elements' errors in proportion.", "In our tests the cohesive energies of Th to Cm missed by up to 1 eV per atom.", "Without spin–orbit coupling, which lowers free atoms of Tl, Pb, Bi and Po, the cohesive energy is too high.", "A label such as V1 counts that element's sites, in the structure's order.", "The formation energy is relative to fcc Pb, α-U, bcc V and O₂ molecules.", "Our list of phases has no other structure of this formula, so none was compared.", "Uranium has no stable isotope, so this crystal is radioactive.", "Where empty 5f levels set the gap, that in r²SCAN can be far narrower than a hybrid functional's, and we haven't tested it against measurement.", "With spin–orbit coupling a gap in r²SCAN is usually too narrow, so it needn't be nearer the real one than the gap without."], "caution": "Some of these results are doubtful; see the notes after them.", "values": {"formation_energy_eV_per_atom": -2.618, "energy_above_hull_meV_per_atom": 0, "cohesive_energy_eV_per_atom": 5.94, "band_gap_eV": 2.47, "gap_is_direct": false, "least_direct_gap_eV": 2.49, "density_g_per_cm3": 5.81, "volume_Å3_per_atom": 15.19, "magnetic_order": "none", "formation_energy_with_spin_orbit_eV_per_atom": -2.599, "band_gap_with_spin_orbit_eV": 2.2, "least_direct_gap_with_spin_orbit_eV": 2.2, "dimensions_of_bonding": 3, "is_polar": false, "nearest_neighbours_Å": {"V–O": 1.65, "U–O": 1.79, "Pb–O": 2.4}, "neighbours": {"Pb": "7 O at 2.40 to 2.81 Å [1 more O at 3.03 Å]", "U": "7 O (2 at 1.79 to 1.80 and 5 at 2.26 to 2.54 Å, the nearest two 177° apart)", "V1 and V2": "4 O at 1.65 to 1.80 Å [VO₄ tetrahedron, angles 98 to 118°]", "O1, O2 and O5": "1 V at 1.68 to 1.71 Å, 1 Pb at 2.40 to 2.52 Å and 1 U at 2.32 to 2.54 Å", "O3": "1 V at 1.65 Å and 2 Pb at 2.71 and 2.81 Å", "O4": "1 U at 1.80 Å and 1 Pb at 2.71 Å", "O6": "2 V at 1.78 and 1.80 Å (145° apart)", "O7": "1 U at 1.79 Å", "O8": "1 V at 1.70 Å and 1 U at 2.26 Å", "O9": "1 V at 1.71 Å, 1 U at 2.32 Å and 1 Pb at 2.73 Å"}, "shortest_distances_of_other_pairs_Å": {"U–V": 3.25, "Pb–V": 3.31, "V–V": 3.41}, "lowest_mixture_of_other_formulas": [{"formula": "Pb2V2O7", "space_group": "P2_1/c", "share_of_atoms": 0.423, "formation_energy_eV_per_atom": -2.194, "structure_is_from": "the Materials Project"}, {"formula": "UV2O8", "space_group": "Pnma", "share_of_atoms": 0.423, "formation_energy_eV_per_atom": -2.782, "structure_is_from": "the Materials Project"}, {"formula": "UO3", "space_group": "I4/mmm", "share_of_atoms": 0.154, "formation_energy_eV_per_atom": -3.24, "structure_is_from": "our own calculations"}], "energy_above_that_mixture_meV_per_atom": -14}, "measured": ["Measured: density 5.82 g/cm³."], "structure": {"cell": {"a": 6.934, "b": 9.677, "c": 13.418, "beta": 118.65}, "sites": [["Pb", "4e", 0.1588, 0.1869, 0.4657], ["U", "4e", 0.2721, 0.5044, 0.7289], ["V", "4e", 0.2361, 0.5384, 0.3301], ["V", "4e", 0.3156, 0.7258, 0.0351], ["O", "4e", 0.0045, 0.6131, 0.229], ["O", "4e", 0.1188, 0.096, 0.8602], ["O", "4e", 0.1337, 0.6032, 0.9673], ["O", "4e", 0.1733, 0.1184, 0.114], ["O", "4e", 0.2095, 0.6954, 0.6123], ["O", "4e", 0.3621, 0.6447, 0.4527], ["O", "4e", 0.3837, 0.6251, 0.8439], ["O", "4e", 0.4096, 0.0058, 0.7792], ["O", "4e", 0.4348, 0.1552, 0.3755]], "relaxed_in": "r²SCAN", "before_relaxation": {"source": "a calculated one from the Materials Project", "space_group": "P2_1/c", "cell": {"a": 7.022, "b": 9.906, "c": 13.66, "beta": 118.26}, "sites": [["Pb", "4e", 0.1526, 0.193, 0.4641], ["U", "4e", 0.2752, 0.5001, 0.729], ["V", "4e", 0.2347, 0.5418, 0.3301], ["V", "4e", 0.3173, 0.7274, 0.0382], ["O", "4e", 0.0004, 0.6126, 0.2278], ["O", "4e", 0.1179, 0.0914, 0.8618], ["O", "4e", 0.1325, 0.6054, 0.9736], ["O", "4e", 0.1782, 0.1233, 0.1154], ["O", "4e", 0.2103, 0.688, 0.6134], ["O", "4e", 0.3604, 0.6494, 0.4511], ["O", "4e", 0.3854, 0.6204, 0.8432], ["O", "4e", 0.4132, 0.002, 0.7808], ["O", "4e", 0.434, 0.1567, 0.3712]]}}, "notes_on_the_results": {"notes": ["DFT reaches this structure both by itself and after a learned potential has taken the relaxation's first steps. No distortion of lower symmetry was looked for, except any that an order of spins or orbitals brings, so the crystal may be unstable against one.", "Through its 7 O, Pb shares edges with 1 Pb, 2 U and 1 V, and corners with 1 U and 4 V. Through its 7 O, U shares edges with 2 Pb and 1 V, and corners with 1 Pb and 3 V. Through its 4 O, V1 shares an edge with 1 U, and corners with 2 Pb, 1 U and 1 V (V–O–V 145°). Through its 4 O, V2 shares an edge with 1 Pb, and corners with 2 Pb, 2 U and 1 V (V–O–V 145°).", "The relaxed crystal is itself among the listed phases, one from the Materials Project, and the Materials Project or the COD lists a sample in its space group.", "No moments survive from a start with parallel spins.", "The band gap is indirect, from a point near k = (0.4, 0, −0.28) to Γ. The least direct gap lies at a point near k = (0.39, 0, −0.26). Here k is in the reciprocal axes of the conventional cell.", "Its band edges weren't searched for again with spin–orbit coupling, so its gap with that may be too wide."]}, "run_times": {"relaxation_and_ground_state": ["The learned potential PET-OMat, first guess at the structure, which DFT may not use (52 atoms): 18 s on 4 vCPUs (AMD EPYC).", "r²SCAN single point, 4 runs (52 atoms): from 13 s (12 k-points) to 28 s (48 k-points) on 16 vCPUs (AMD EPYC), summing to 79 s.", "r²SCAN relaxation, 3 runs (52 atoms, 12 k-points): from 35 s (2 steps) to 5.0 min (16 steps) on 16 vCPUs (AMD EPYC), summing to 8.0 min.", "r²SCAN single point with band energies, 3 runs (52 atoms, 12 k-points): from 23 s (bands at 16 k-points) to 39 s (bands at 56 k-points) on 16 vCPUs, summing to 91 s.", "r²SCAN+SOC single point with band energies (52 atoms, 12 k-points, bands at 13 k-points): 58 s on 16 vCPUs (Intel Xeon).", "Together these used 3.2 vCPU-hours."]}}